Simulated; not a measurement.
{"formula": "TiAgIn", "space_group": "Cmcm", "property": "relaxed structure and formation energy", "method": {"name": "r²SCAN", "program": "dft", "known_error": "On alloys and other crystals with few anions or none in our tests, it missed measured formation enthalpies by 0.05 eV per atom and volumes by 1.5% on average. Its competing phases and elements may have used any of our builds. Put on one zero, their energies agreed within 0.13 meV per atom in nine of ten, but about one magnetic run in fifty ended in another state."}, "notes": ["A learned potential took the relaxation's first steps, and DFT finished it. No distortion of lower symmetry was looked for, except any that an order of spins or orbitals brings, so the crystal may be unstable against one.", "The hull is built from a list of measured and predicted phases of these elements, in the same method. Most of those were relaxed by a learned potential and then loosely by DFT, which in a few left the potential's cell as it was.", "In our tests the cohesive energies of 22 transition metals missed by 0.4 eV per atom on average, and a compound carries its elements' errors in proportion.", "The states at the Fermi level are averaged over about 0.1 eV.", "The formation energy is relative to ω-Ti (lower in r²SCAN than its usual form), fcc Ag and tetragonal In.", "Our list of phases has no other structure of this formula, so none was compared.", "r²SCAN can give a metal moments that are too large, or that the real one lacks, and can choose the wrong order."], "caution": "Some of these results are doubtful; see the notes after them.", "structure": {"cell": {"a": 3.049, "b": 15.444, "c": 4.77}, "sites": [["Ti", "4c", 0, 0.0512, 0.25], ["Ag", "4c", 0, 0.7183, 0.25], ["In", "4c", 0, 0.3855, 0.25]], "relaxed_in": "r²SCAN", "before_relaxation": {"source": "a calculated one from the Alexandria database", "space_group": "Cmcm", "cell": {"a": 3.078, "b": 15.452, "c": 4.794}, "sites": [["Ti", "4c", 0, 0.0521, 0.25], ["Ag", "4c", 0, 0.718, 0.25], ["In", "4c", 0, 0.3877, 0.25]]}}, "values": {"formation_energy_eV_per_atom": -0.157, "energy_above_hull_meV_per_atom": 19, "cohesive_energy_eV_per_atom": 3.47, "band_gap_eV": 0.0, "states_at_fermi_level_per_eV_per_atom": 0.42, "unenhanced_sommerfeld_coefficient_mJ_per_K2_per_mol_of_atoms": 0.98, "density_g_per_cm3": 8.0, "volume_Å3_per_atom": 18.72, "magnetic_order": "antiferromagnetic", "kind_of_order_is_decided_in_this_method": false, "net_moment_μB_per_formula_unit": 0.0, "dimensions_of_bonding": 3, "is_polar": false, "nearest_neighbours_Å": {"Ti–Ti": 2.86, "Ag–In": 2.87}, "neighbours": {"Ti": "4 Ti (2 at 2.86 and 2 at 3.05 Å), 6 In (2 at 2.98 and 4 at 2.99 Å) and 2 Ag at 3.00 Å [anticuboctahedron]", "Ag": "4 In (2 at 2.87 and 2 at 3.00 Å), 6 Ag (4 at 2.99 and 2 at 3.05 Å) and 2 Ti at 3.00 Å [anticuboctahedron]", "In": "4 Ag (2 at 2.87 and 2 at 3.00 Å), 6 Ti (2 at 2.98 and 4 at 2.99 Å) and 2 In at 3.05 Å [anticuboctahedron]"}, "lowest_mixture_of_other_formulas": [{"formula": "TiIn", "space_group": "P4/mmm", "share_of_atoms": 0.667, "formation_energy_eV_per_atom": -0.263, "structure_is_from": "the Materials Project"}, {"formula": "Ag", "share_of_atoms": 0.333}], "energy_above_that_mixture_meV_per_atom": 19}, "notes_on_the_results": {"notes": ["The magnetic order is undecided, since the lowest states are too close to rank with confidence."]}, "run_times": {"relaxation_and_ground_state": ["The learned potential PET-MAD, first guess at the structure, which DFT may not use (6 atoms): 18 s on 4 vCPUs (AMD EPYC).", "r²SCAN single point, 9 runs: from 9 s (6 atoms, 336 k-points, light settings) to 38 s (12 atoms, 168 k-points, spin-polarised, light settings) on 4 vCPUs (AMD EPYC), summing to 2.6 min.", "r²SCAN single point, 7 runs (spin-polarised): from 11 s (12 atoms, 168 k-points, light settings) to 32 s (24 atoms, 96 k-points, light settings) on 16 vCPUs (AMD EPYC), summing to 1.9 min.", "r²SCAN relaxation (6 atoms, 360 k-points, spin-polarised, 7 steps): 11 s on 16 vCPUs (AMD EPYC).", "r²SCAN single point with band energies (12 atoms, 486 k-points, bands at 206 k-points, spin-polarised): 34 s on 16 vCPUs (AMD EPYC).", "Together these used 54 vCPU-minutes."]}}